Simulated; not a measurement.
{"material": "amorphous Al₄₂Mg₂₄Hf₂₂Y₁₂ oxide", "nominal_atomic_percent": {"Al": 16.87, "Hf": 8.84, "Mg": 9.64, "O": 59.84, "Y": 4.82}, "how_its_cells_were_made": "The learned potential PET-MAD-S 1.6 cooled 6 melts of about 102 atoms (starting temperature 3600 to 4300 K) at 78 to 95 K/ps, with its pressure corrected to DFT's, to 45% of their starting temperature, and then to 300 K in a few ps. VASP, in r²SCAN+rVV10 without spin, then relaxed each glass's atoms and volume at 0 K. Springs kept the hot anions from pairing. So fast a quench leaves more disorder than a real glass has, and the composition may really crystallise or unmix.", "cells": 6, "density": {"method": "The volume that VASP's r²SCAN+rVV10 gave after the learned potential's quench.", "known_error": "It was 4% from the measured density (root mean square) in 45 oxide glasses and dense films.", "g_per_cm3": 5.21}, "thermal_conductivity": {"method": "Calculated by the harmonic theory of Allen and Feldman, in r²SCAN+rVV10 without spin, by our plane-wave PAW DFT code. That relaxed each cell's atoms again at its volume, to 0.003 eV/Å, and found its force constants by perturbation theory, at 500 eV and Γ. They were interpolated to 4×4×4 wavevectors, with the long-ranged forces of the Born charges. A mode's diffusivity sums its couplings to the others by the heat flux, and we gave that sum's delta function a Gaussian's standard deviation of 1.2 to 1.3 meV, which is four spacings of the lower half of the modes. The modes have Bose–Einstein statistics, and the structure is frozen at every temperature. Anharmonicity, the long free paths of sound waves, any electrons' heat and a film's interfaces are left out.", "known_error": "It usually reads low, and it failed its check on films. For about 55 bulk oxide glasses at room temperature, it gave a median 0.8 of the measured value, and 0.65 to 1.1 for eight in ten. About a quarter of those were measured as diffusivities, which we multiplied by our own heat capacities. For 19 oxide and nitride films the median was 0.8 too, but that range was 0.5 to 1.6, and it predicted the changes between one laboratory's films no better than assuming none. In–Zn and In–Ga–Zn oxides read 0.45 to 0.75, and no oxide of Hf or Zr could be checked. Other temperatures are nearly unchecked, and the cold values can be much lower still, as Si₃N₄'s was at 100 K.", "numerical_tests": "In tests on three to fourteen oxide cells each, other k-points, a higher cutoff or HSE06 moved the value at 300 K by under 2%. Twice the atoms moved Al₂O₃'s by 2%, and SiO₂'s by −1 ± 8%. VASP's force constants, with our own sum, agreed within 3% in two cells.", "at_300_k_w_per_m_k": 1.01, "its_standard_error_over_the_cells": 0.02, "by_cell_at_300_k_w_per_m_k": {"1": 0.96, "2": 0.991, "3": 1.08, "4": 0.971, "5": 0.982, "6": 1.05}, "thermal_diffusivity_at_300_k_mm2_per_s": 0.397, "by_temperature_w_per_m_k": {"100 K": 0.425, "150 K": 0.639, "200 K": 0.802, "250 K": 0.92, "300 K": 1.01, "400 K": 1.12, "500 K": 1.18, "600 K": 1.21}}, "minimum_thermal_conductivity": {"method": "Cahill and Pohl's formula, for comparison, with the speeds of sound from Voigt's averages of VASP's r²SCAN+rVV10 elastic constants. For those a learned potential proposed how the ions follow a strain.", "known_error": "For about 75 oxides and nitrides, the value at 300 K was a median 1.0 times the measured one, and 0.7 to 1.6 for eight in ten. Such cells' Young's moduli average about a fifth under the measured ones, so the speeds are probably a tenth low.", "longitudinal_and_transverse_speeds_km_per_s": [6.08, 3.3], "at_300_k_w_per_m_k": 1.2, "at_high_temperature_w_per_m_k": 1.4}, "thermodynamics": {"method": "Our harmonic sums over the same r²SCAN+rVV10 modes of our DFT code, at constant volume.", "known_error": "They weren't checked against measurements. They leave out anharmonicity, expansion, the glass transition and the configurational entropy.", "heat_capacity_j_per_g_k": {"100 K": 0.17, "150 K": 0.277, "200 K": 0.365, "250 K": 0.434, "300 K": 0.486, "400 K": 0.554, "500 K": 0.594, "600 K": 0.618}, "vibrational_entropy_at_300_k_j_per_k_and_mole_of_atoms": 16.7, "zero_point_energy_mev_per_atom": 77.2}, "vibrations": {"method": "Our sums over the same harmonic r²SCAN+rVV10 modes and Allen–Feldman diffusivities of our DFT code, with the cells pooled. A participation ratio is 1 where all atoms share a mode's energy equally.", "known_error": "They weren't checked against measurements. In four cells of various glasses, VASP's wavenumbers agreed within about 5 cm⁻¹ (root mean square). So small a cell describes the lowest band poorly, and overstates a localised mode's participation ratio.", "columns": ["per cent of the modes", "their mean diffusivity in mm²/s", "per cent of the conductivity at 300 K", "their mean participation ratio at Γ", "per cent of the infrared intensity at Γ, by the Born charges of every cell"], "by_wavenumber_per_cm": {"0 to 100": [5.6, 0.7, 13.7, 0.18, 1.0], "100 to 200": [14.6, 0.436, 21.5, 0.29, 4.9], "200 to 300": [15.2, 0.422, 20.1, 0.44, 10.3], "300 to 400": [15.5, 0.396, 17.3, 0.44, 15.7], "400 to 500": [14.4, 0.347, 12.2, 0.41, 20.6], "500 to 600": [12.3, 0.301, 7.6, 0.36, 17.7], "600 to 700": [8.9, 0.262, 3.9, 0.29, 12.3], "700 to 800": [7.6, 0.229, 2.3, 0.22, 10.2], "800 to 900": [4.9, 0.22, 1.1, 0.14, 5.8], "900 to 1000": [1.0, 0.102, 0.1, 0.04, 1.4], "1000 to 1100": [0.1, 0.024, 0.0, 0.03, 0.1]}}, "dielectric_response": {"method": "Perturbation theory in r²SCAN+rVV10 by our DFT code, on a shifted 2×2×2 mesh, with the ions' part from the harmonic modes at Γ. One soft mode can dominate that part in a cell, so these are medians over every cell.", "known_error": "These weren't themselves checked against measurements. In 356 oxide cells both constants were a median 2% above those of a method in VASP, whose static constant erred by about 25% against measured oxides. That one was 1.6 to 1.8 times too high for five of nine films with much La or Zr, and only 0.4 to 0.6 of the four highest measured constants, those of Nb₂O₅, SrTa₂O₆, LaLuO₃ and a bismuth borate.", "electronic_dielectric_constant": 3.37, "static_dielectric_constant": 14.1, "mean_born_charges_e": {"Al": 2.82, "Hf": 4.63, "Mg": 2.08, "O": -2.1, "Y": 3.72}}, "run_times": ["r²SCAN+rVV10 relaxation, perturbation theory with a field and Allen–Feldman sums in our DFT code, 6 runs (100 to 102 atoms): 421 to 609 s each on 16 vCPUs (AMD EPYC)."]}